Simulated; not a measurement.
{"property": "XPS core-level shifts at a defect", "host": "bulk 2H-WSe₂", "formula": "WSe2", "space_group": "P6_3/mmc", "defect": "Nb on a site of W next to O on a site of Se", "symbol": "Nb_W–O_Se(-1)", "charge": -1, "series": ["Core-level shifts of O in bulk 2H-WSe₂", "Core-level shifts of Nb in bulk 2H-WSe₂", "Core-level shifts of the host's atoms around a guest on a site of W next to O on a site of Se in bulk 2H-WSe₂"], "method": "Every value is calculated by DFT, and not measured, in the plane-wave PAW program VASP 6.6.1. The cell has 120 sites, on the measured lattice (Schutte et al., Journal of Solid State Chemistry, 1987, doi:10.1016/0022-4596(87)90057-0), with one mean-value k-point, a cutoff of 410 eV and the PAW files Nb_sv, O, Se_GW and W_sv. The start is the lowest state of this charge in an earlier search of many sites, shapes and spins, in r²SCAN and HSE06. Its relaxation is in the meta-GGA r²SCAN, as a closed shell. That state's bonds, charges and core levels are used to choose at most three atoms, within 5.5 Å of the defect. On that structure, r²SCAN, the screened hybrid HSE06 and the GGA PBEsol give each one's binding energy as the difference of two total energies (ΔSCF), without and with a whole core hole. Its electron leaves the cell, the valence electrons relax, and the atoms and the other core electrons are held. The hole has no spin, and there is no spin–orbit coupling. Such an energy holds a constant of the PAW file, so only its shift is given, from a reference in the same supercell. Our own code aligns each cell with the perfect one by its far atoms' core levels, and takes out the potential of a charged defect's images, as Kumagai and Oba's point charges (Phys. Rev. B 89, 195205) in the crystal's calculated static permittivity. Bader charges are from critic2, with the smooth valence density summed in the whole density's basins, so they can differ from all-electron ones. The warm-ups start from neutral atoms' density, which in a charged cell draws a harmless warning from VASP's mixer (BRMIX).", "definitions": "A positive shift is to a higher binding energy. It's that between two peaks of one sample, with one Fermi level, in the limit of few defects. A defect that moves the Fermi level also moves all the peaks together, which isn't counted. A charged defect's own potential is counted, with no screening by free carriers or by a nearby defect of the other sign. The initial-state part is from the Kohn–Sham core level in the ground state, and the screening part is the rest, which is negative where the electrons screen the hole better than at the reference. The final state is the one that an SCF with a closed shell reached, and there are no satellites, widths or intensities. Few atoms lie beside a dilute defect, so a shift doesn't show that its peak could be seen. A small v is a vacancy.", "lab_check": "This method missed its lab check, whose mark was a mean miss of 25%. On 36 shifts of a host's atom with one or two known bonds changed, r²SCAN's mean miss was 0.63 eV, or 56% of the measured shifts' mean size (59% in HSE06 and 52% in PBEsol). Of the 34 that were measured at 0.3 eV or more, it gave 33 the right sign and 1 almost no shift, but it gave the smaller shift of Si–H in silicon the wrong sign. All are lines of O, C, Si, Ge or As, so no metal's line was checked, and none was measured at a lone defect in a bulk crystal. They are of the same bond at a surface, at an interface or in a film, where its strain, screening and charge differ. Our shift was too large in 13 of the 14 where our defect was charged (mostly O–H), and too small in 15 of the 22 where it was neutral. On 6 shifts between two forms of a guest, mostly in heavily doped or implanted samples, r²SCAN's mean miss was 2.55 eV (89%), with every sign right. Most of that miss is from two shifts in SiO₂ between forms of opposite charge, which it made about 2.5 times too large.", "known_error": "In our tests in r²SCAN, a cell about twice as large moved 35 shifts at 16 charged defects by a mean 0.02 eV (1.5% of their mean size) and at most 0.08, and 12 shifts at 6 neutral ones by a mean 0.04 eV (6%) and at most 0.15, at a deep defect in silicon. A cutoff of 600 eV with harder PAW files for the light elements moved 20 shifts by a mean 0.01 eV (0.7%). Like atoms' core levels in the perfect cells differ by up to 0.04 eV, and mostly by under 0.01, so a shift of under 0.1 eV means little. Searching 61 defects again, with three times the random moves, found a lower state at 7 of their 183 stable charges (4%).", "lines": [{"line": "O 1s", "atom": "O1", "which": "the defect's own O", "neighbours_in_r²SCAN": "2 W at 2.06 Å and 1 Nb at 2.11 Å", "Bader_charge_in_r²SCAN_e": -1.13, "against": "the line of O_Se(0) in the same crystal", "shift_eV": {"r²SCAN": -0.66, "HSE06": -0.67, "PBEsol": -0.64}, "agreement_between_methods": "The three methods agree on the sign. They span 0.03 eV, or 5% of their mean size.", "parts_in_r²SCAN_eV": {"initial_state": -0.68, "screening": 0.02}, "alignment_and_images_included_in_r²SCAN_eV": -0.24, "reference_sites_in_r²SCAN": [{"neighbours": "3 W at 2.07 to 2.08 Å", "Bader_charge_e": -1.11}]}, {"line": "Nb 3d", "atom": "Nb2", "which": "the defect's own Nb", "neighbours_in_r²SCAN": "1 O at 2.11 Å and 5 Se at 2.56 to 2.58 Å", "Bader_charge_in_r²SCAN_e": 1.57, "against": "the line of Nb_W(-1) in the same crystal", "shift_eV": {"r²SCAN": 0.27, "HSE06": 0.28, "PBEsol": 0.25}, "agreement_between_methods": "The three methods agree on the sign. They span 0.03 eV, or 11% of their mean size.", "parts_in_r²SCAN_eV": {"initial_state": 0.26, "screening": 0.01}, "alignment_and_images_included_in_r²SCAN_eV": -0.05, "reference_sites_in_r²SCAN": [{"neighbours": "6 Se at 2.56 Å and 6 W at 3.29 to 3.30 Å", "Bader_charge_e": 1.43}]}, {"line": "W 4f", "atom": "W3", "which": "the W whose bonds the defect changes most, or one of several such, which is on or near a site of its own, 2.1 Å from the nearest part of the defect", "neighbours_in_r²SCAN": "1 O at 2.06 Å and 5 Se at 2.52 to 2.54 Å", "Bader_charge_in_r²SCAN_e": 1.27, "against": "the line of W in the perfect crystal", "shift_eV": {"r²SCAN": -0.16, "HSE06": -0.16, "PBEsol": -0.15}, "agreement_between_methods": "The three methods agree on the sign. They span 0.01 eV, or 6% of their mean size.", "parts_in_r²SCAN_eV": {"initial_state": -0.16, "screening": 0.0}, "alignment_and_images_included_in_r²SCAN_eV": -0.29, "reference_sites_in_r²SCAN": [{"neighbours": "6 Se at 2.52 to 2.53 Å", "Bader_charge_e": 1.1}]}], "structure_in_r²SCAN": {"shape": "One O lies 0.67 Å from a 3-fold site of Se, with 2 W at 2.06 Å and 1 Nb at 2.11 Å. One Nb lies on a 6-fold site of W, with 1 O at 2.11 Å, 5 Se at 2.56 to 2.58 Å and 4 W at 3.11 to 3.28 Å. Those two atoms are 2.11 Å apart.", "largest_force_eV_per_Å": 0.02, "triplet_above_the_closed_shell_at_this_structure_and_k_point_eV": 1.27, "nearest_and_most_shifted_atoms": {"columns": "atom, x, y and z (Å from the defect's middle), Bader charge (e), and initial-state shift (eV; Nb 3d, O 1s, Se 3d and W 4f) from its own site in the perfect crystal, or for one of the defect's own atoms from its reference", "rows": ["O1 0.794 0.459 0.518 -1.13 -0.68", "Nb2 -0.794 -0.458 -0.517 +1.57 +0.26", "W3 0.765 2.228 -0.539 +1.27 -0.16", "W4 2.313 -0.449 -0.539 +1.26 -0.16", "Se5 -0.900 -2.421 -2.164 -0.62 -0.61", "Se6 -2.548 0.431 -2.163 -0.62 -0.61", "Se7 0.775 0.448 -2.345 -0.60 -0.65", "Se8 -0.866 -2.381 1.198 -0.63 -0.67", "Se9 -2.494 0.441 1.199 -0.64 -0.67", "Se10 2.352 3.214 1.176 -0.56 -0.35", "Se11 3.961 0.430 1.176 -0.56 -0.35", "Se12 2.354 -2.334 1.168 -0.57 -0.38", "Se13 -0.844 3.206 1.169 -0.57 -0.38", "W14 0.748 -3.350 -0.486 +1.07 -0.42", "W15 -2.528 2.324 -0.485 +1.07 -0.42", "W16 -4.170 -0.518 -0.467 +1.07 -0.43", "W17 -2.534 -3.353 -0.470 +1.07 -0.43"]}, "references": {"Nb_W(-1)": "One Nb lies on a 6-fold site of W, with 6 Se at 2.56 Å and 6 W at 3.29 to 3.30 Å.", "O_Se(0)": "One O lies 0.66 Å from a 3-fold site of Se, with 3 W at 2.07 to 2.08 Å."}, "primitive_cell_Å": ["3.2820 0.0000 0.0000", "-1.6410 2.8423 0.0000", "0.0000 0.0000 12.9600"], "supercell_matrix": [[0, -4, 0], [1, 0, 1], [-5, -3, 0]], "nearest_image_Å": 13.1}, "run_times": ["r²SCAN relaxation in VASP, with core levels and a triplet's single point, 3 runs (120 atoms): 782 to 1,758 s each on 16 vCPUs (AMD EPYC).", "r²SCAN relaxation of the perfect cell in VASP, with core levels (120 atoms): 370 s on 16 vCPUs (AMD EPYC).", "r²SCAN single point in VASP, and its Bader charges in critic2, 4 runs (120 atoms): 210 to 467 s each on 16 vCPUs (AMD EPYC).", "r²SCAN single points without a core hole and with each, in VASP, from a semilocal warm-up, 5 runs (120 atoms): 306 to 999 s each on 16 vCPUs (AMD EPYC, Intel Xeon).", "HSE06 single point without a core hole, in VASP, from a semilocal warm-up, 4 runs (120 atoms): 1,055 to 1,777 s each on 16 vCPUs (AMD EPYC, Intel Xeon).", "HSE06 single point with a core hole, in VASP, from a semilocal warm-up, 7 runs (120 atoms): 1,050 to 2,560 s each on 16 vCPUs (AMD EPYC, Intel Xeon).", "PBEsol single points without a core hole and with each, in VASP, from a semilocal warm-up, 5 runs (120 atoms): 198 to 657 s each on 16 vCPUs (AMD EPYC, Intel Xeon).", "PBEsol single point without a core hole, in VASP, from a semilocal warm-up (120 atoms): 175 s on 16 vCPUs (AMD EPYC)."]}